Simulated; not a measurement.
{"formula": "InGa3N4", "space_group": "P-43m", "property": "quasiparticle band gap", "method": {"name": "G₀W₀ from r²SCAN, without phonons or spin–orbit coupling, but for the values that name the coupling", "program": "dft", "known_error": "In our tests on 16 semiconductors with heavy atoms, none an oxide, G₀W₀ from r²SCAN missed the measured band gap by 0.2 eV on average without spin–orbit coupling, and by 0.13 with it."}, "notes": ["For the gap with spin–orbit coupling, each band edge is moved as the coupling moves it in r²SCAN.", "Excitons absorb light below this gap: by some tens of meV in a covalent semiconductor, by up to several tenths of an eV in an oxide, and by 1 to 4 eV where molecular ions or separate groups, such as NO₂⁻ or VO₄³⁻, hold them.", "The DFT code gives the quasiparticle levels, and our own scripts extrapolate them in plane waves and k-points and interpolate them onto a denser mesh of k-points."], "values": {"band_gap_eV": 2.29, "gap_type": "direct", "valence_top_at": "Γ", "conduction_bottom_at": "Γ", "least_direct_gap_eV": 2.29, "numerical_error_eV": 0.06, "quasiparticle_weight_at_valence_top": 0.77, "quasiparticle_weight_at_conduction_bottom": 0.81, "gap_between_the_same_states_in_r²SCAN_eV": 1.37, "gap_between_the_same_states_with_bare_exchange_eV": 8.3, "band_gap_with_spin_orbit_eV": 2.29, "least_direct_gap_with_spin_orbit_eV": 2.29}, "measured": ["Measured on In0.25Ga0.75N (alloy, wurtzite, P63mc): band gap 2.71 eV (film, spectroscopic ellipsometry).", "Measured on InGa3N4 (alloy, P63mc): band gap 2.55 eV (film, 105 nm, 295 K, optical transmission)."], "structure": {"cell": {"a": 4.623}, "sites": [["In", "1a", 0, 0, 0], ["Ga", "3c", 0, 0.5, 0.5], ["N", "4e", 0.2645, 0.2645, 0.2645]], "relaxed_in": "r²SCAN", "starting_structure": "a calculated one from the Alexandria database"}, "ground_state": {"method": "r²SCAN", "program": "dft", "energy_above_hull_meV_per_atom": 55, "band_gap_eV": 1.37, "magnetic_order": "none"}, "notes_on_the_results": {"notes": ["On 125 k-points, with the screening and the empty bands cut off at 100 eV, G₀W₀'s gap is an unconverged 2.05 eV. Extrapolating the mesh, from 54 and 125 points, changes that by +0.04 eV. Extrapolating the basis, by runs with harder PAW files and cutoffs of up to 400 eV on a coarser mesh, and by a remainder that is fitted to higher cutoffs in small cells, changes it by +0.20 eV. The numerical error is about ±0.06 eV, mostly from the basis.", "Spin–orbit coupling changes r²SCAN's gap by under 0.02 eV."]}, "run_times": {"this_property": ["G₀W₀@r²SCAN quasiparticle energies with their ground state, 6 runs (8 atoms): from 6 s (4 k-points, 260 bands, 100 eV screening cutoff) to 43 s (4 k-points, 1,847 bands, 400 eV screening cutoff) on 4 vCPUs (AMD EPYC), summing to 1.9 min.", "r²SCAN single point with band energies (8 atoms, 5×5×5 k-mesh, bands at 6 k-points): 6 s on 4 vCPUs (AMD EPYC).", "r²SCAN+SOC single point with band energies (8 atoms, 5×5×5 k-mesh, with a search for the band edges over many further k-points): 18 s on 4 vCPUs (Intel Xeon Platinum 8375C).", "Together these used 9.3 vCPU-minutes."]}}